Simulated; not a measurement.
{"material": "amorphous Si₀.₉Mg₀.₁O₁.₉ on 4H-SiC", "family": "amorphous insulators on GaN and silicon carbide", "design": {"channel": "4H-SiC", "host": "Si", "guest": "Mg", "share": 0.1, "nitrogen": 0}, "what": "one periodic stack of amorphous Si₀.₉Mg₀.₁O₁.₉ and 4H-SiC(0001), with two interfaces", "formula": "Mg4C120H24O84Si154", "method": "Quenched from the melt with the learned potential PET-MAD, and partly relaxed in r²SCAN with the channel's inner planes held. The barriers use this stack's line-up, HSE06 edges for the channel, and dielectric-dependent PBE0 edges for the vibrating glass. The channel is two mirrored halves, whose backs are capped with hydrogen and face each other across a gap.", "check_against_measurements": {"summary": "Barriers for holes were compared with 18 photoemission values from three groups, mostly of simple oxides on GaN. A change of insulator within one group's values was 0.63 eV off, against 1.03 eV for predicting no change, but among the metal oxides alone it was hardly better than predicting no change. Barriers for electrons failed the same check (1.6 eV off, no better than no change), and oxynitrides, the interface's own dipole and the other properties are unchecked.", "properties": {"barrier for holes": {"bar": "missed, with an error in a change of 0.63 eV, where 0.5 was allowed and predicting no change gives 1.03", "least_change_taken_as_resolved": "0.65 eV"}}, "failed": {"barrier for electrons": "an error in a change of 1.63 eV, against a bar of 0.50 and 1.60 for predicting no change"}}, "known_limit": "Against 12 measured cases on GaN and SiC, ten of this method's conduction edges were within about 0.8 eV, as often high as low. MgO's was about 3 eV too low, and that of an oxide of Al and Ti 1.5 eV too high. So a change in the barrier for electrons between insulators was no better than predicting none.", "caveats": ["By our own rule, a cell is partly crystallised if its cations' strongest Bragg peak is over half a perfect crystal's. Glassy ones have 0.15 to 0.4 of it, and some lie between.", "The hybrid's gaps of these glasses can miss those of real films by about 2 eV either way. Silica's is 9.9 eV against a measured 8.9 (Afanas'ev and Stesmans, 2000), and MgO's barriers on GaN are 2.3 eV for holes and 0.1 for electrons, against a measured 1.2 and 2.8 (Supardan and colleagues, 2019)."], "against_photoemission": "This very pair wasn't compared. In the check's SiO₂ on 4H-SiC, the insulator's conduction edge over the channel's valence edge is 0.13 eV above one group's measured value, and the barrier for holes is 0.88 eV above one group's measured value. This design may miss by another amount.", "quench_ps": 13.8, "partly_crystallised": false, "strongest_bragg_peak_of_the_cations": 0.362, "barriers_ev": {"electrons": 2.206, "holes": 3.527}, "r2scan_gap_at_one_k_point_ev": 2.757, "largest_force_left_ev_angstrom": 0.064, "structure_from_learned_potential": {"lattice_angstrom": [[9.228, 5.328, 0.0], [-9.228, 5.328, 0.0], [0.0, 0.0, 46.677]], "sites_fractional": [["Si", 0.0017, 0.5048, 0.5884], ["Si", 0.1621, 0.8419, 0.588], ["Si", 0.9961, 0.0028, 0.5845], ["Si", 0.1637, 0.3354, 0.5872], ["Si", 0.3348, 0.6729, 0.588], ["Si", 0.3388, 0.1785, 0.5876], ["Si", 0.5016, 0.5022, 0.5868], ["Si", 0.6567, 0.832, 0.5864], ["Si", 0.4971, 0.9994, 0.5853], ["Si", 0.6705, 0.3369, 0.5861], ["Si", 0.8356, 0.6731, 0.5868], ["Si", 0.8261, 0.1617, 0.5897], ["C", 0.1667, 0.6734, 0.5753], ["C", 0.3315, 0.0061, 0.5748], ["C", 0.1683, 0.171, 0.5738], ["C", 0.3327, 0.5037, 0.5746], ["C", 0.4949, 0.8347, 0.5715], ["C", 0.5033, 0.3374, 0.5729], ["C", 0.6669, 0.669, 0.5739], ["C", 0.8277, 0.0006, 0.5735], ["C", 0.6653, 0.167, 0.5739], ["C", 0.8361, 0.5055, 0.574], ["C", 0.9993, 0.8368, 0.5721], ["C", 0.9944, 0.3328, 0.5752], ["Si", 0.1667, 0.6681, 0.5339], ["Si", 0.3325, 0.0009, 0.5334], ["Si", 0.1675, 0.1677, 0.5331], ["Si", 0.3332, 0.501, 0.5336], ["Si", 0.4989, 0.8332, 0.5323], ["Si", 0.5004, 0.3338, 0.5328], ["Si", 0.6668, 0.667, 0.5333], ["Si", 0.8318, 0.0004, 0.5332], ["Si", 0.667, 0.1665, 0.5332], ["Si", 0.8342, 0.5012, 0.5333], ["Si", 0.0, 0.8334, 0.5325], ["Si", 0.9983, 0.3328, 0.5339], ["C", 0.1667, 0.5, 0.5198], ["C", 0.3333, 0.8333, 0.5198], ["C", 0.1667, 1.0, 0.5198], ["C", 0.3333, 0.3333, 0.5198], ["C", 0.5, 0.6667, 0.5198], ["C", 0.5, 0.1667, 0.5198], ["C", 0.6667, 0.5, 0.5198], ["C", 0.8333, 0.8333, 0.5198], ["C", 0.6667, 1.0, 0.5198], ["C", 0.8333, 0.3333, 0.5198], ["C", 0.0, 0.6667, 0.5198], ["C", 0.0, 0.1667, 0.5198], ["Si", 0.1667, 0.5, 0.4792], ["Si", 0.3333, 0.8333, 0.4792], ["Si", 0.1667, 1.0, 0.4792], ["Si", 0.3333, 0.3333, 0.4792], ["Si", 0.5, 0.6667, 0.4792], ["Si", 0.5, 0.1667, 0.4792], ["Si", 0.6667, 0.5, 0.4792], ["Si", 0.8333, 0.8333, 0.4792], ["Si", 0.6667, 1.0, 0.4792], ["Si", 0.8333, 0.3333, 0.4792], ["Si", 0.0, 0.6667, 0.4792], ["Si", 0.0, 0.1667, 0.4792], ["C", 0.1667, 0.6667, 0.4657], ["C", 0.3333, 0.0, 0.4657], ["C", 0.1667, 0.1667, 0.4657], ["C", 0.3333, 0.5, 0.4657], ["C", 0.5, 0.8333, 0.4657], ["C", 0.5, 0.3333, 0.4657], ["C", 0.6667, 0.6667, 0.4657], ["C", 0.8333, 0.0, 0.4657], ["C", 0.6667, 0.1667, 0.4657], ["C", 0.8333, 0.5, 0.4657], ["C", 0.0, 0.8333, 0.4657], ["C", 0.0, 0.3333, 0.4657], ["Si", 0.1667, 0.6667, 0.4253], ["Si", 0.3333, 0.0, 0.4253], ["Si", 0.1667, 0.1667, 0.4253], ["Si", 0.3333, 0.5, 0.4253], ["Si", 0.5, 0.8333, 0.4253], ["Si", 0.5, 0.3333, 0.4253], ["Si", 0.6667, 0.6667, 0.4253], ["Si", 0.8333, 0.0, 0.4253], ["Si", 0.6667, 0.1667, 0.4253], ["Si", 0.8333, 0.5, 0.4253], ["Si", 0.0, 0.8333, 0.4253], ["Si", 0.0, 0.3333, 0.4253], ["C", 1.0, 0.5, 0.4119], ["C", 0.1667, 0.8333, 0.4119], ["C", 0.0, 0.0, 0.4119], ["C", 0.1667, 0.3333, 0.4119], ["C", 0.3333, 0.6667, 0.4119], ["C", 0.3333, 0.1667, 0.4119], ["C", 0.5, 0.5, 0.4119], ["C", 0.6667, 0.8333, 0.4119], ["C", 0.5, 1.0, 0.4119], ["C", 0.6667, 0.3333, 0.4119], ["C", 0.8333, 0.6667, 0.4119], ["C", 0.8333, 0.1667, 0.4119], ["Si", 1.0, 0.5, 0.3713], ["Si", 0.1667, 0.8333, 0.3713], ["Si", 0.0, 0.0, 0.3713], ["Si", 0.1667, 0.3333, 0.3713], ["Si", 0.3333, 0.6667, 0.3713], ["Si", 0.3333, 0.1667, 0.3713], ["Si", 0.5, 0.5, 0.3713], ["Si", 0.6667, 0.8333, 0.3713], ["Si", 0.5, 1.0, 0.3713], ["Si", 0.6667, 0.3333, 0.3713], ["Si", 0.8333, 0.6667, 0.3713], ["Si", 0.8333, 0.1667, 0.3713], ["C", 0.1667, 0.6667, 0.3578], ["C", 0.3333, 0.0, 0.3578], ["C", 0.1667, 0.1667, 0.3578], ["C", 0.3333, 0.5, 0.3578], ["C", 0.5, 0.8333, 0.3578], ["C", 0.5, 0.3333, 0.3578], ["C", 0.6667, 0.6667, 0.3578], ["C", 0.8333, 0.0, 0.3578], ["C", 0.6667, 0.1667, 0.3578], ["C", 0.8333, 0.5, 0.3578], ["C", 0.0, 0.8333, 0.3578], ["C", 0.0, 0.3333, 0.3578], ["H", 0.1667, 0.6667, 0.3349], ["H", 0.3333, 0.0, 0.3349], ["H", 0.1667, 0.1667, 0.3349], ["H", 0.3333, 0.5, 0.3349], ["H", 0.5, 0.8333, 0.3349], ["H", 0.5, 0.3333, 0.3349], ["H", 0.6667, 0.6667, 0.3349], ["H", 0.8333, 0.0, 0.3349], ["H", 0.6667, 0.1667, 0.3349], ["H", 0.8333, 0.5, 0.3349], ["H", 0.0, 0.8333, 0.3349], ["H", 0.0, 0.3333, 0.3349], ["Si", 0.0112, 0.5026, 0.999], ["Si", 0.1677, 0.8342, 0.0015], ["Si", 0.0032, 1.0, 0.0005], ["Si", 0.1691, 0.3316, 0.0014], ["Si", 0.3457, 0.6688, 0.9979], ["Si", 0.3352, 0.1659, 0.0012], ["Si", 0.4986, 0.4944, 0.9999], ["Si", 0.6688, 0.8339, 0.9991], ["Si", 0.4991, 0.9996, 0.0009], ["Si", 0.6713, 0.3342, 0.9998], ["Si", 0.8393, 0.67, 0.9993], ["Si", 0.8318, 0.1694, 0.9984], ["C", 0.176, 0.6692, 0.0123], ["C", 0.3339, 0.0001, 0.0142], ["C", 0.1681, 0.1652, 0.0145], ["C", 0.3358, 0.5007, 0.0137], ["C", 0.5041, 0.8347, 0.0135], ["C", 0.5042, 0.3326, 0.0138], ["C", 0.6678, 0.6645, 0.0119], ["C", 0.8354, 0.0026, 0.0118], ["C", 0.6673, 0.1667, 0.0136], ["C", 0.8403, 0.5025, 0.012], ["C", 0.0008, 0.8335, 0.015], ["C", 0.0011, 0.3323, 0.0128], ["Si", 0.1687, 0.6668, 0.0534], ["Si", 0.3333, 0.0002, 0.0544], ["Si", 0.1666, 0.1661, 0.0544], ["Si", 0.3339, 0.5007, 0.0539], ["Si", 0.5004, 0.8332, 0.0538], ["Si", 0.501, 0.3334, 0.0541], ["Si", 0.6668, 0.6661, 0.0533], ["Si", 0.8335, 0.0007, 0.0533], ["Si", 0.6668, 0.1667, 0.0539], ["Si", 0.8348, 0.5007, 0.0533], ["Si", 0.9998, 0.8333, 0.0545], ["Si", 0.9997, 0.3329, 0.0537], ["C", 0.1667, 0.5, 0.0673], ["C", 0.3333, 0.8333, 0.0673], ["C", 0.1667, 1.0, 0.0673], ["C", 0.3333, 0.3333, 0.0673], ["C", 0.5, 0.6667, 0.0673], ["C", 0.5, 0.1667, 0.0673], ["C", 0.6667, 0.5, 0.0673], ["C", 0.8333, 0.8333, 0.0673], ["C", 0.6667, 1.0, 0.0673], ["C", 0.8333, 0.3333, 0.0673], ["C", 0.0, 0.6667, 0.0673], ["C", 0.0, 0.1667, 0.0673], ["Si", 0.1667, 0.5, 0.1079], ["Si", 0.3333, 0.8333, 0.1079], ["Si", 0.1667, 1.0, 0.1079], ["Si", 0.3333, 0.3333, 0.1079], ["Si", 0.5, 0.6667, 0.1079], ["Si", 0.5, 0.1667, 0.1079], ["Si", 0.6667, 0.5, 0.1079], ["Si", 0.8333, 0.8333, 0.1079], ["Si", 0.6667, 1.0, 0.1079], ["Si", 0.8333, 0.3333, 0.1079], ["Si", 0.0, 0.6667, 0.1079], ["Si", 0.0, 0.1667, 0.1079], ["C", 0.1667, 0.6667, 0.1214], ["C", 0.3333, 0.0, 0.1214], ["C", 0.1667, 0.1667, 0.1214], ["C", 0.3333, 0.5, 0.1214], ["C", 0.5, 0.8333, 0.1214], ["C", 0.5, 0.3333, 0.1214], ["C", 0.6667, 0.6667, 0.1214], ["C", 0.8333, 0.0, 0.1214], ["C", 0.6667, 0.1667, 0.1214], ["C", 0.8333, 0.5, 0.1214], ["C", 0.0, 0.8333, 0.1214], ["C", 0.0, 0.3333, 0.1214], ["Si", 0.1667, 0.6667, 0.1618], ["Si", 0.3333, 0.0, 0.1618], ["Si", 0.1667, 0.1667, 0.1618], ["Si", 0.3333, 0.5, 0.1618], ["Si", 0.5, 0.8333, 0.1618], ["Si", 0.5, 0.3333, 0.1618], ["Si", 0.6667, 0.6667, 0.1618], ["Si", 0.8333, 0.0, 0.1618], ["Si", 0.6667, 0.1667, 0.1618], ["Si", 0.8333, 0.5, 0.1618], ["Si", 0.0, 0.8333, 0.1618], ["Si", 0.0, 0.3333, 0.1618], ["C", 1.0, 0.5, 0.1752], ["C", 0.1667, 0.8333, 0.1752], ["C", 0.0, 0.0, 0.1752], ["C", 0.1667, 0.3333, 0.1752], ["C", 0.3333, 0.6667, 0.1752], ["C", 0.3333, 0.1667, 0.1752], ["C", 0.5, 0.5, 0.1752], ["C", 0.6667, 0.8333, 0.1752], ["C", 0.5, 1.0, 0.1752], ["C", 0.6667, 0.3333, 0.1752], ["C", 0.8333, 0.6667, 0.1752], ["C", 0.8333, 0.1667, 0.1752], ["Si", 1.0, 0.5, 0.2158], ["Si", 0.1667, 0.8333, 0.2158], ["Si", 0.0, 0.0, 0.2158], ["Si", 0.1667, 0.3333, 0.2158], ["Si", 0.3333, 0.6667, 0.2158], ["Si", 0.3333, 0.1667, 0.2158], ["Si", 0.5, 0.5, 0.2158], ["Si", 0.6667, 0.8333, 0.2158], ["Si", 0.5, 1.0, 0.2158], ["Si", 0.6667, 0.3333, 0.2158], ["Si", 0.8333, 0.6667, 0.2158], ["Si", 0.8333, 0.1667, 0.2158], ["C", 0.1667, 0.6667, 0.2293], ["C", 0.3333, 0.0, 0.2293], ["C", 0.1667, 0.1667, 0.2293], ["C", 0.3333, 0.5, 0.2293], ["C", 0.5, 0.8333, 0.2293], ["C", 0.5, 0.3333, 0.2293], ["C", 0.6667, 0.6667, 0.2293], ["C", 0.8333, 0.0, 0.2293], ["C", 0.6667, 0.1667, 0.2293], ["C", 0.8333, 0.5, 0.2293], ["C", 0.0, 0.8333, 0.2293], ["C", 0.0, 0.3333, 0.2293], ["H", 0.1667, 0.6667, 0.2522], ["H", 0.3333, 0.0, 0.2522], ["H", 0.1667, 0.1667, 0.2522], ["H", 0.3333, 0.5, 0.2522], ["H", 0.5, 0.8333, 0.2522], ["H", 0.5, 0.3333, 0.2522], ["H", 0.6667, 0.6667, 0.2522], ["H", 0.8333, 0.0, 0.2522], ["H", 0.6667, 0.1667, 0.2522], ["H", 0.8333, 0.5, 0.2522], ["H", 0.0, 0.8333, 0.2522], ["H", 0.0, 0.3333, 0.2522], ["O", 0.6869, 0.339, 0.6204], ["O", 0.0907, 0.4144, 0.6678], ["O", 0.2958, 0.2979, 0.9196], ["O", 0.9277, 0.1296, 0.7494], ["O", 0.8173, 0.1842, 0.9634], ["O", 0.0064, 0.9833, 0.9654], ["Si", 0.959, 0.0199, 0.6862], ["O", 0.8704, 0.921, 0.8781], ["O", 0.876, 0.3834, 0.9223], ["O", 0.866, 0.697, 0.9642], ["Si", 0.1367, 0.2111, 0.8115], ["O", 0.4351, 0.2678, 0.859], ["Si", 0.5119, 0.5737, 0.7636], ["O", 0.6772, 0.6371, 0.754], ["O", 0.8178, 0.1202, 0.8555], ["Si", 0.5945, 0.987, 0.7651], ["Si", 0.4837, 0.8387, 0.639], ["O", 0.614, 0.8176, 0.6195], ["Si", 0.1977, 0.3383, 0.8989], ["Si", 0.615, 0.6765, 0.8223], ["Si", 0.0464, 0.4938, 0.93], ["O", 0.3116, 0.1469, 0.7372], ["O", 0.2922, 0.3364, 0.8232], ["O", 0.6528, 0.1734, 0.6648], ["O", 0.6274, 0.1527, 0.7574], ["O", 0.0147, 0.5155, 0.6231], ["O", 0.3336, 0.1273, 0.6776], ["O", 0.0912, 0.1543, 0.666], ["O", 0.4405, 0.3984, 0.7643], ["Si", 0.3467, 0.7066, 0.7442], ["O", 0.0655, 0.1999, 0.8847], ["O", 0.0399, 0.5042, 0.9647], ["O", 0.3646, 0.2022, 0.6236], ["O", 0.0452, 0.853, 0.9188], ["O", 0.2678, 0.6861, 0.714], ["O", 0.5052, 0.6353, 0.795], ["Si", 0.5271, 0.745, 0.9411], ["Si", 0.0342, 0.2914, 0.761], ["Si", 0.171, 0.8195, 0.9079], ["O", 0.61, 0.9176, 0.6632], ["O", 0.3331, 0.1803, 0.9662], ["O", 0.9556, 0.879, 0.668], ["Si", 0.7372, 0.0829, 0.6578], ["O", 0.4825, 0.9973, 0.9665], ["Si", 0.9364, 0.0769, 0.864], ["O", 0.3799, 0.6734, 0.9629], ["O", 0.4398, 0.6272, 0.7402], ["O", 0.3306, 0.3888, 0.6638], ["Si", 0.8163, 0.7002, 0.7746], ["Si", 0.0166, 0.5083, 0.6579], ["O", 0.9178, 0.8714, 0.7624], ["Si", 0.2841, 0.8897, 0.8463], ["O", 0.8274, 0.9127, 0.7111], ["Si", 0.2378, 0.7773, 0.6902], ["O", 0.218, 0.8966, 0.7091], ["O", 0.1456, 0.8706, 0.624], ["Si", 0.7499, 0.2632, 0.9427], ["O", 0.2502, 0.6397, 0.7725], ["Mg", 0.6356, 0.9885, 0.8414], ["O", 0.6827, 0.334, 0.9648], ["O", 0.2877, 0.7749, 0.8245], ["Si", 0.4233, 0.1438, 0.8382], ["Si", 0.6362, 0.1996, 0.7913], ["O", 0.6145, 0.0352, 0.8003], ["Si", 0.3245, 0.3186, 0.9531], ["Si", 0.4834, 0.9938, 0.9319], ["Si", 0.2865, 0.2642, 0.7558], ["O", 0.0337, 0.092, 0.8337], ["Si", 0.984, 0.8552, 0.6356], ["O", 0.9713, 0.4014, 0.7571], ["O", 0.0399, 0.5638, 0.8061], ["O", 0.8061, 0.1395, 0.6247], ["O", 0.1852, 0.3233, 0.9669], ["O", 0.5636, 0.6634, 0.9172], ["O", 0.4828, 0.9794, 0.6206], ["O", 0.5093, 0.2082, 0.8083], ["O", 0.346, 0.6925, 0.6232], ["O", 0.5195, 0.8709, 0.9219], ["O", 0.5047, 0.4857, 0.6212], ["Mg", 0.3534, 0.023, 0.6465], ["O", 0.1874, 0.3322, 0.7449], ["O", 0.8614, 0.1044, 0.6793], ["O", 0.1568, 0.3274, 0.6214], ["O", 0.8503, 0.4406, 0.6679], ["O", 0.4406, 0.8796, 0.7515], ["O", 0.092, 0.6648, 0.6733], ["O", 0.6907, 0.9128, 0.7594], ["O", 0.8807, 0.5939, 0.7686], ["O", 0.7696, 0.7077, 0.8075], ["O", 0.9851, 0.9892, 0.6189], ["O", 0.118, 0.6558, 0.9175], ["Si", 0.92, 0.4763, 0.7819], ["O", 0.0862, 0.0464, 0.7118], ["Si", 0.0116, 0.8432, 0.9525], ["O", 0.0558, 0.2858, 0.7953], ["Si", 0.1587, 0.3171, 0.6561], ["O", 0.1509, 0.8387, 0.9668], ["O", 0.3283, 0.9505, 0.918], ["O", 0.1441, 0.4324, 0.9167], ["O", 0.3172, 0.4367, 0.8745], ["O", 0.1619, 0.8285, 0.7815], ["Si", 0.4383, 0.3567, 0.6453], ["Mg", 0.6789, 0.7743, 0.885], ["Mg", 0.1372, 0.9622, 0.7618], ["O", 0.5557, 0.5337, 0.8428], ["O", 0.462, 0.0199, 0.8525], ["O", 0.4709, 0.4634, 0.9651], ["O", 0.1833, 0.8173, 0.8732], ["O", 0.862, 0.6994, 0.6219], ["O", 0.1921, 0.1519, 0.7827], ["Si", 0.1868, 0.7091, 0.7956], ["O", 0.5714, 0.3735, 0.6646], ["O", 0.6172, 0.1506, 0.9224], ["Si", 0.2435, 0.0622, 0.7054], ["O", 0.6608, 0.8295, 0.9644], ["Si", 0.3991, 0.3966, 0.8507], ["Si", 0.8435, 0.9566, 0.7436], ["Si", 0.6933, 0.3346, 0.6551], ["O", 0.257, 0.0155, 0.8321], ["O", 0.6177, 0.797, 0.8431], ["O", 0.3579, 0.8528, 0.6649], ["O", 0.7803, 0.3471, 0.7979]]}, "structure_after_r2scan": {"lattice_angstrom": [[9.228, 5.328, 0.0], [-9.228, 5.328, 0.0], [0.0, 0.0, 46.677]], "sites_fractional": [["Si", 0.0003, 0.5021, 0.5885], ["Si", 0.1609, 0.8389, 0.5877], ["Si", 0.9952, 0.0008, 0.5847], ["Si", 0.1621, 0.3325, 0.5874], ["Si", 0.3336, 0.6699, 0.5879], ["Si", 0.3372, 0.1761, 0.5874], ["Si", 0.5006, 0.5, 0.5869], ["Si", 0.6564, 0.8303, 0.5863], ["Si", 0.496, 0.9972, 0.5853], ["Si", 0.669, 0.3343, 0.5864], ["Si", 0.834, 0.6706, 0.5868], ["Si", 0.825, 0.1595, 0.5897], ["C", 0.1656, 0.6709, 0.5754], ["C", 0.3305, 0.004, 0.5749], ["C", 0.1668, 0.1688, 0.5739], ["C", 0.3314, 0.5008, 0.5748], ["C", 0.4943, 0.8329, 0.5716], ["C", 0.5024, 0.3356, 0.573], ["C", 0.6656, 0.6671, 0.574], ["C", 0.8274, 0.9988, 0.5736], ["C", 0.6642, 0.165, 0.574], ["C", 0.8348, 0.503, 0.5743], ["C", 0.9982, 0.8349, 0.5721], ["C", 0.9939, 0.3312, 0.5754], ["Si", 0.1666, 0.6677, 0.5339], ["Si", 0.3324, 0.0006, 0.5334], ["Si", 0.1673, 0.1673, 0.5332], ["Si", 0.333, 0.5005, 0.5337], ["Si", 0.4988, 0.8329, 0.5324], ["Si", 0.5004, 0.3335, 0.5329], ["Si", 0.6666, 0.6666, 0.5333], ["Si", 0.8317, 0.0, 0.5332], ["Si", 0.6668, 0.1661, 0.5333], ["Si", 0.8339, 0.5008, 0.5335], ["Si", 0.9997, 0.833, 0.5325], ["Si", 0.9981, 0.3324, 0.534], ["C", 0.1667, 0.5, 0.5198], ["C", 0.3333, 0.8333, 0.5198], ["C", 0.1667, 1.0, 0.5198], ["C", 0.3333, 0.3333, 0.5198], ["C", 0.5, 0.6667, 0.5198], ["C", 0.5, 0.1667, 0.5198], ["C", 0.6667, 0.5, 0.5198], ["C", 0.8333, 0.8333, 0.5198], ["C", 0.6667, 1.0, 0.5198], ["C", 0.8333, 0.3333, 0.5198], ["C", 0.0, 0.6667, 0.5198], ["C", 0.0, 0.1667, 0.5198], ["Si", 0.1667, 0.5, 0.4792], ["Si", 0.3333, 0.8333, 0.4792], ["Si", 0.1667, 1.0, 0.4792], ["Si", 0.3333, 0.3333, 0.4792], ["Si", 0.5, 0.6667, 0.4792], ["Si", 0.5, 0.1667, 0.4792], ["Si", 0.6667, 0.5, 0.4792], ["Si", 0.8333, 0.8333, 0.4792], ["Si", 0.6667, 1.0, 0.4792], ["Si", 0.8333, 0.3333, 0.4792], ["Si", 0.0, 0.6667, 0.4792], ["Si", 0.0, 0.1667, 0.4792], ["C", 0.1667, 0.6667, 0.4657], ["C", 0.3333, 0.0, 0.4657], ["C", 0.1667, 0.1667, 0.4657], ["C", 0.3333, 0.5, 0.4657], ["C", 0.5, 0.8333, 0.4657], ["C", 0.5, 0.3333, 0.4657], ["C", 0.6667, 0.6667, 0.4657], ["C", 0.8333, 0.0, 0.4657], ["C", 0.6667, 0.1667, 0.4657], ["C", 0.8333, 0.5, 0.4657], ["C", 0.0, 0.8333, 0.4657], ["C", 0.0, 0.3333, 0.4657], ["Si", 0.1667, 0.6667, 0.4253], ["Si", 0.3333, 0.0, 0.4253], ["Si", 0.1667, 0.1667, 0.4253], ["Si", 0.3333, 0.5, 0.4253], ["Si", 0.5, 0.8333, 0.4253], ["Si", 0.5, 0.3333, 0.4253], ["Si", 0.6667, 0.6667, 0.4253], ["Si", 0.8333, 0.0, 0.4253], ["Si", 0.6667, 0.1667, 0.4253], ["Si", 0.8333, 0.5, 0.4253], ["Si", 0.0, 0.8333, 0.4253], ["Si", 0.0, 0.3333, 0.4253], ["C", 1.0, 0.5, 0.4119], ["C", 0.1667, 0.8333, 0.4119], ["C", 0.0, 0.0, 0.4119], ["C", 0.1667, 0.3333, 0.4119], ["C", 0.3333, 0.6667, 0.4119], ["C", 0.3333, 0.1667, 0.4119], ["C", 0.5, 0.5, 0.4119], ["C", 0.6667, 0.8333, 0.4119], ["C", 0.5, 1.0, 0.4119], ["C", 0.6667, 0.3333, 0.4119], ["C", 0.8333, 0.6667, 0.4119], ["C", 0.8333, 0.1667, 0.4119], ["Si", 1.0, 0.5, 0.3713], ["Si", 0.1667, 0.8333, 0.3713], ["Si", 0.0, 0.0, 0.3713], ["Si", 0.1667, 0.3333, 0.3713], ["Si", 0.3333, 0.6667, 0.3713], ["Si", 0.3333, 0.1667, 0.3713], ["Si", 0.5, 0.5, 0.3713], ["Si", 0.6667, 0.8333, 0.3713], ["Si", 0.5, 1.0, 0.3713], ["Si", 0.6667, 0.3333, 0.3713], ["Si", 0.8333, 0.6667, 0.3713], ["Si", 0.8333, 0.1667, 0.3713], ["C", 0.1667, 0.6667, 0.3578], ["C", 0.3333, 0.0, 0.3578], ["C", 0.1667, 0.1667, 0.3578], ["C", 0.3333, 0.5, 0.3578], ["C", 0.5, 0.8333, 0.3578], ["C", 0.5, 0.3333, 0.3578], ["C", 0.6667, 0.6667, 0.3578], ["C", 0.8333, 0.0, 0.3578], ["C", 0.6667, 0.1667, 0.3578], ["C", 0.8333, 0.5, 0.3578], ["C", 0.0, 0.8333, 0.3578], ["C", 0.0, 0.3333, 0.3578], ["H", 0.1667, 0.6667, 0.3349], ["H", 0.3333, 0.0, 0.3349], ["H", 0.1667, 0.1667, 0.3349], ["H", 0.3333, 0.5, 0.3349], ["H", 0.5, 0.8333, 0.3349], ["H", 0.5, 0.3333, 0.3349], ["H", 0.6667, 0.6667, 0.3349], ["H", 0.8333, 0.0, 0.3349], ["H", 0.6667, 0.1667, 0.3349], ["H", 0.8333, 0.5, 0.3349], ["H", 0.0, 0.8333, 0.3349], ["H", 0.0, 0.3333, 0.3349], ["Si", 0.01, 0.5007, 0.999], ["Si", 0.1672, 0.8329, 0.0016], ["Si", 0.0024, 0.9987, 0.0005], ["Si", 0.1682, 0.3304, 0.0014], ["Si", 0.3439, 0.6672, 0.9981], ["Si", 0.3345, 0.1649, 0.0013], ["Si", 0.4976, 0.4931, 0.9999], ["Si", 0.6674, 0.8324, 0.9991], ["Si", 0.498, 0.9981, 0.0009], ["Si", 0.6703, 0.3329, 0.9999], ["Si", 0.8384, 0.6685, 0.9994], ["Si", 0.8307, 0.1678, 0.9986], ["C", 0.1744, 0.6677, 0.0123], ["C", 0.3333, 0.999, 0.0141], ["C", 0.1671, 0.164, 0.0145], ["C", 0.335, 0.4995, 0.0137], ["C", 0.5031, 0.8338, 0.0135], ["C", 0.5038, 0.3318, 0.0138], ["C", 0.6671, 0.6635, 0.0118], ["C", 0.8345, 0.0011, 0.0116], ["C", 0.6661, 0.1652, 0.0136], ["C", 0.8395, 0.5011, 0.0119], ["C", 0.0003, 0.8324, 0.015], ["C", 0.0003, 0.3309, 0.0129], ["Si", 0.1685, 0.6666, 0.0534], ["Si", 0.3331, 0.0, 0.0543], ["Si", 0.1664, 0.1657, 0.0544], ["Si", 0.3337, 0.5005, 0.0539], ["Si", 0.5002, 0.833, 0.0537], ["Si", 0.5009, 0.3331, 0.054], ["Si", 0.6665, 0.6657, 0.0532], ["Si", 0.8333, 0.0005, 0.0532], ["Si", 0.6665, 0.1663, 0.0538], ["Si", 0.8348, 0.5005, 0.0533], ["Si", 0.9998, 0.8331, 0.0545], ["Si", 0.9996, 0.3326, 0.0536], ["C", 0.1667, 0.5, 0.0673], ["C", 0.3333, 0.8333, 0.0673], ["C", 0.1667, 1.0, 0.0673], ["C", 0.3333, 0.3333, 0.0673], ["C", 0.5, 0.6667, 0.0673], ["C", 0.5, 0.1667, 0.0673], ["C", 0.6667, 0.5, 0.0673], ["C", 0.8333, 0.8333, 0.0673], ["C", 0.6667, 1.0, 0.0673], ["C", 0.8333, 0.3333, 0.0673], ["C", 0.0, 0.6667, 0.0673], ["C", 0.0, 0.1667, 0.0673], ["Si", 0.1667, 0.5, 0.1079], ["Si", 0.3333, 0.8333, 0.1079], ["Si", 0.1667, 1.0, 0.1079], ["Si", 0.3333, 0.3333, 0.1079], ["Si", 0.5, 0.6667, 0.1079], ["Si", 0.5, 0.1667, 0.1079], ["Si", 0.6667, 0.5, 0.1079], ["Si", 0.8333, 0.8333, 0.1079], ["Si", 0.6667, 1.0, 0.1079], ["Si", 0.8333, 0.3333, 0.1079], ["Si", 0.0, 0.6667, 0.1079], ["Si", 0.0, 0.1667, 0.1079], ["C", 0.1667, 0.6667, 0.1214], ["C", 0.3333, 0.0, 0.1214], ["C", 0.1667, 0.1667, 0.1214], ["C", 0.3333, 0.5, 0.1214], ["C", 0.5, 0.8333, 0.1214], ["C", 0.5, 0.3333, 0.1214], ["C", 0.6667, 0.6667, 0.1214], ["C", 0.8333, 0.0, 0.1214], ["C", 0.6667, 0.1667, 0.1214], ["C", 0.8333, 0.5, 0.1214], ["C", 0.0, 0.8333, 0.1214], ["C", 0.0, 0.3333, 0.1214], ["Si", 0.1667, 0.6667, 0.1618], ["Si", 0.3333, 0.0, 0.1618], ["Si", 0.1667, 0.1667, 0.1618], ["Si", 0.3333, 0.5, 0.1618], ["Si", 0.5, 0.8333, 0.1618], ["Si", 0.5, 0.3333, 0.1618], ["Si", 0.6667, 0.6667, 0.1618], ["Si", 0.8333, 0.0, 0.1618], ["Si", 0.6667, 0.1667, 0.1618], ["Si", 0.8333, 0.5, 0.1618], ["Si", 0.0, 0.8333, 0.1618], ["Si", 0.0, 0.3333, 0.1618], ["C", 1.0, 0.5, 0.1752], ["C", 0.1667, 0.8333, 0.1752], ["C", 0.0, 0.0, 0.1752], ["C", 0.1667, 0.3333, 0.1752], ["C", 0.3333, 0.6667, 0.1752], ["C", 0.3333, 0.1667, 0.1752], ["C", 0.5, 0.5, 0.1752], ["C", 0.6667, 0.8333, 0.1752], ["C", 0.5, 1.0, 0.1752], ["C", 0.6667, 0.3333, 0.1752], ["C", 0.8333, 0.6667, 0.1752], ["C", 0.8333, 0.1667, 0.1752], ["Si", 1.0, 0.5, 0.2158], ["Si", 0.1667, 0.8333, 0.2158], ["Si", 0.0, 0.0, 0.2158], ["Si", 0.1667, 0.3333, 0.2158], ["Si", 0.3333, 0.6667, 0.2158], ["Si", 0.3333, 0.1667, 0.2158], ["Si", 0.5, 0.5, 0.2158], ["Si", 0.6667, 0.8333, 0.2158], ["Si", 0.5, 1.0, 0.2158], ["Si", 0.6667, 0.3333, 0.2158], ["Si", 0.8333, 0.6667, 0.2158], ["Si", 0.8333, 0.1667, 0.2158], ["C", 0.1667, 0.6667, 0.2293], ["C", 0.3333, 0.0, 0.2293], ["C", 0.1667, 0.1667, 0.2293], ["C", 0.3333, 0.5, 0.2293], ["C", 0.5, 0.8333, 0.2293], ["C", 0.5, 0.3333, 0.2293], ["C", 0.6667, 0.6667, 0.2293], ["C", 0.8333, 0.0, 0.2293], ["C", 0.6667, 0.1667, 0.2293], ["C", 0.8333, 0.5, 0.2293], ["C", 0.0, 0.8333, 0.2293], ["C", 0.0, 0.3333, 0.2293], ["H", 0.1667, 0.6667, 0.2522], ["H", 0.3333, 0.0, 0.2522], ["H", 0.1667, 0.1667, 0.2522], ["H", 0.3333, 0.5, 0.2522], ["H", 0.5, 0.8333, 0.2522], ["H", 0.5, 0.3333, 0.2522], ["H", 0.6667, 0.6667, 0.2522], ["H", 0.8333, 0.0, 0.2522], ["H", 0.6667, 0.1667, 0.2522], ["H", 0.8333, 0.5, 0.2522], ["H", 0.0, 0.8333, 0.2522], ["H", 0.0, 0.3333, 0.2522], ["O", 0.6836, 0.3332, 0.6208], ["O", 0.0864, 0.4081, 0.668], ["O", 0.2926, 0.2932, 0.9197], ["O", 0.9221, 0.1136, 0.7508], ["O", 0.815, 0.1814, 0.9635], ["O", 0.0056, 0.9808, 0.9653], ["Si", 0.9577, 0.0121, 0.6866], ["O", 0.8671, 0.9113, 0.8789], ["O", 0.8737, 0.3798, 0.9224], ["O", 0.8655, 0.6947, 0.9643], ["Si", 0.1325, 0.1914, 0.8115], ["O", 0.4335, 0.252, 0.86], ["Si", 0.5061, 0.5575, 0.7639], ["O", 0.6709, 0.6186, 0.7542], ["O", 0.8152, 0.1073, 0.8546], ["Si", 0.5907, 0.9706, 0.7654], ["Si", 0.4829, 0.835, 0.6387], ["O", 0.6146, 0.8164, 0.6196], ["Si", 0.1946, 0.3308, 0.8984], ["Si", 0.6104, 0.6591, 0.8224], ["Si", 0.0445, 0.4879, 0.9301], ["O", 0.3107, 0.1346, 0.7373], ["O", 0.2894, 0.3126, 0.8233], ["O", 0.6565, 0.1709, 0.6656], ["O", 0.6244, 0.1367, 0.758], ["O", 0.0132, 0.5115, 0.6233], ["O", 0.3297, 0.1139, 0.6777], ["O", 0.0916, 0.1517, 0.6677], ["O", 0.4338, 0.3823, 0.7655], ["Si", 0.3422, 0.6915, 0.7442], ["O", 0.0635, 0.1916, 0.8841], ["O", 0.0398, 0.4993, 0.9647], ["O", 0.3616, 0.1987, 0.6237], ["O", 0.0428, 0.8469, 0.9188], ["O", 0.2652, 0.6744, 0.7139], ["O", 0.5012, 0.6223, 0.7952], ["Si", 0.5234, 0.7413, 0.9414], ["Si", 0.0313, 0.276, 0.7616], ["Si", 0.1686, 0.8134, 0.908], ["O", 0.6065, 0.9132, 0.6634], ["O", 0.3315, 0.1784, 0.9662], ["O", 0.9571, 0.8744, 0.668], ["Si", 0.7362, 0.0772, 0.6578], ["O", 0.4793, 0.9933, 0.9665], ["Si", 0.9338, 0.0654, 0.864], ["O", 0.377, 0.6712, 0.9631], ["O", 0.4334, 0.61, 0.7404], ["O", 0.3291, 0.3844, 0.6639], ["Si", 0.8108, 0.6829, 0.7746], ["Si", 0.0133, 0.5031, 0.658], ["O", 0.9121, 0.8535, 0.7622], ["Si", 0.2798, 0.8759, 0.8463], ["O", 0.8257, 0.9028, 0.7112], ["Si", 0.2363, 0.7686, 0.6905], ["O", 0.2146, 0.8848, 0.7104], ["O", 0.144, 0.8661, 0.6239], ["Si", 0.7475, 0.26, 0.9429], ["O", 0.2452, 0.6251, 0.7725], ["Mg", 0.6319, 0.9701, 0.8418], ["O", 0.6812, 0.3319, 0.9648], ["O", 0.2825, 0.7605, 0.8246], ["Si", 0.4215, 0.1295, 0.8386], ["Si", 0.6344, 0.1827, 0.7919], ["O", 0.6111, 0.0176, 0.8007], ["Si", 0.3229, 0.3162, 0.9532], ["Si", 0.4814, 0.9903, 0.932], ["Si", 0.2816, 0.2475, 0.7562], ["O", 0.0283, 0.0735, 0.8337], ["Si", 0.9829, 0.851, 0.6354], ["O", 0.9686, 0.3861, 0.7576], ["O", 0.036, 0.549, 0.8064], ["O", 0.8046, 0.1353, 0.6249], ["O", 0.184, 0.3214, 0.9668], ["O", 0.5569, 0.6565, 0.9176], ["O", 0.4793, 0.9749, 0.6207], ["O", 0.5092, 0.1941, 0.8089], ["O", 0.3462, 0.6883, 0.6233], ["O", 0.5173, 0.8672, 0.9219], ["O", 0.5046, 0.4839, 0.6214], ["Mg", 0.3445, 0.0129, 0.6457], ["O", 0.1828, 0.3154, 0.7451], ["O", 0.858, 0.0933, 0.6795], ["O", 0.1537, 0.3205, 0.6218], ["O", 0.8473, 0.4387, 0.6679], ["O", 0.4368, 0.864, 0.7518], ["O", 0.0895, 0.6585, 0.6737], ["O", 0.686, 0.8953, 0.7597], ["O", 0.8732, 0.5745, 0.7691], ["O", 0.7651, 0.6922, 0.8075], ["O", 0.984, 0.9857, 0.6192], ["O", 0.1181, 0.6509, 0.918], ["Si", 0.9162, 0.4596, 0.7824], ["O", 0.0839, 0.0343, 0.7125], ["Si", 0.0106, 0.8407, 0.9527], ["O", 0.0563, 0.2724, 0.7958], ["Si", 0.1567, 0.3123, 0.6564], ["O", 0.1499, 0.8368, 0.9669], ["O", 0.3263, 0.9457, 0.9177], ["O", 0.1399, 0.4261, 0.9155], ["O", 0.3155, 0.425, 0.8738], ["O", 0.1555, 0.8128, 0.7816], ["Si", 0.4368, 0.3535, 0.6449], ["Mg", 0.6768, 0.7626, 0.8858], ["Mg", 0.1319, 0.9427, 0.7598], ["O", 0.5515, 0.5131, 0.8417], ["O", 0.4582, 0.004, 0.8527], ["O", 0.469, 0.4611, 0.965], ["O", 0.1789, 0.8069, 0.8733], ["O", 0.8598, 0.6963, 0.6219], ["O", 0.1853, 0.1319, 0.7825], ["Si", 0.1817, 0.6944, 0.7957], ["O", 0.5663, 0.365, 0.6648], ["O", 0.6149, 0.1473, 0.9225], ["Si", 0.2414, 0.0506, 0.7056], ["O", 0.6577, 0.8261, 0.9644], ["Si", 0.3958, 0.3787, 0.8507], ["Si", 0.8394, 0.9415, 0.744], ["Si", 0.6905, 0.3292, 0.6553], ["O", 0.2553, 0.003, 0.832], ["O", 0.6132, 0.778, 0.8437], ["O", 0.3549, 0.8464, 0.6653], ["O", 0.7799, 0.3281, 0.7988]]}, "definitions": "The barrier for holes is the channel's valence edge less the insulator's, and that for electrons is the insulator's conduction edge less the channel's. By our own rule, the glass's valence edge passes over one filled level for every 20 anions, which in oxides usually puts it 0.2 to 0.7 eV under the highest, and with nitrogen can put it further. Its conduction edge passes over up to as many empty levels that are spread over fewer than ten atoms.", "run_times": ["r²SCAN and HSE06 on the channel's crystal (8 atoms): 8 s on 16 vCPUs (Intel Xeon).", "melt, quench and vibrations of the glass with PET-MAD, 6 runs (116 atoms): 1,085 to 1,237 s each on 4 vCPUs (Intel Xeon).", "r²SCAN relaxation of the glass in the DFT code, 6 runs (116 atoms): 180 to 485 s each on 16 vCPUs (AMD EPYC, Intel Xeon).", "levels of the glass in the DFT code, once with HSE06 and twice with dielectric-dependent PBE0, 6 runs (116 atoms): 208 to 313 s each on 16 vCPUs (AMD EPYC).", "melt and quench of the insulator on the channel with PET-MAD, 10 runs (290 atoms): 781 to 7,022 s each on 16 vCPUs (AMD EPYC, Intel Xeon).", "r²SCAN relaxation of the stack in the DFT code, 10 runs (386 atoms): 155 to 644 s each on 16 vCPUs (AMD EPYC, Intel Xeon)."]}